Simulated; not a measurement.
{"formula": "CsLiThTe3", "space_group": "Cmcm", "property": "refractive index and optical absorption", "method": {"name": "r²SCAN+rVV10 by independent particles, moved to HSE06's gap, without excitons, local fields, phonons or spin–orbit coupling", "program": "dft", "known_error": "In our tests on 54 crystals with direct gaps over 1.2 eV, it missed the refractive index measured below the gap by 3% on average, while Abbe numbers were about a quarter too high, and absorption near the edge was often only half the measured."}, "notes": ["If p, d or f levels of Te form a band edge, spin–orbit coupling mixes them, which can brighten a weak or forbidden transition, though not one that parity forbids, and can shrink the spread between polarisations.", "The onsets share the error of HSE06's gap. In our tests on 150 semiconductors to which it gave 1 to 4 eV, HSE06 missed the measured gap by 0.3 eV on average, and was up to about 1 eV too narrow in ionic ones.", "Coordinates of k are in the reciprocal axes of the conventional cell.", "The remaining notes are on the crystal's structure and ground state.", "The gap in r²SCAN+rVV10 is typically 20 to 30% too narrow, by our tests.", "With spin–orbit coupling a gap in r²SCAN+rVV10 is usually too narrow, so it needn't be nearer the real one than the gap without."], "caution": "Some of these results are doubtful; see the notes after them.", "values": {"refractive_index_at_long_wavelengths": 2.5, "electronic_permittivity": 6.27, "refractive_index_at_589_nm": 2.82, "refractive_index_at_589_nm_by_polarisation": {"along a": 2.98, "along b": 2.6, "along c": 2.87}, "birefringence_at_long_wavelengths": 0.209, "birefringence_at_589_nm": 0.381, "abbe_number": null, "onset_of_direct_absorption_at_1_per_μm_eV": 2.49, "onset_above_band_gap_eV": 0.17, "onset_of_direct_absorption_at_10_per_μm_eV": 2.78, "direct_absorption_at_589_nm_per_μm": 0, "efficiency_of_an_ideal_solar_cell_0.5_μm_thick_by_direct_absorption_percent": 11.9}, "structure": {"cell": {"a": 4.593, "b": 16.233, "c": 11.976}, "sites": [["Cs", "4c", 0, 0.2579, 0.25], ["Li", "4c", 0, 0.5405, 0.25], ["Th", "4a", 0, 0, 0], ["Te", "4c", 0, 0.9451, 0.25], ["Te", "8f", 0, 0.3731, 0.5505]], "relaxed_in": "r²SCAN+rVV10", "starting_structure": "a calculated one from the Open Quantum Materials Database"}, "ground_state": {"method": "r²SCAN+rVV10", "program": "dft", "energy_above_hull_meV_per_atom": 0, "magnetic_order": "none"}, "notes_on_the_results": {"notes": ["Every transition is moved up by 0.27 eV, which makes the least direct gap 2.36 eV, as in HSE06. The band gap in HSE06 is 2.31 eV, and without phonons nothing is absorbed between the two.", "The transition across r²SCAN+rVV10's least direct gap, at a point near k = (0, 1, 0.14), is forbidden or nearly so: its Kane energy 2|p|²/m is under 0.01 eV. The first transition at that point whose mean Kane energy is 1 eV or more lies 0.15 eV higher.", "Some polarisation reaches 1 per μm at 2.46 eV, and at 2.70 eV all of them do, a spread of 0.24 eV. By axis, it is first reached at 2.46 eV along a, 2.63 eV along b and 2.70 eV along c.", "Up to 9 eV, the mean ε₂, smoothed by 0.1 eV, has peaks of 9.7 at 3.4 eV and 7.9 at 6.2 eV.", "The mean index rises by 0.4732 from 656 to 486 nm, for an Abbe number of 3.9, which doesn't count, since the crystal absorbs at or near those wavelengths.", "Sunlight (AM1.5G) offers 8.7 mA/cm² above the band gap of 2.31 eV, of which a film 500 nm thick on a mirror, with no reflection at its front, absorbs 6.4. With only the radiative loss of a perfect absorber with that gap, a film's efficiency would be 11.9%.", "Spin–orbit coupling, which is left out, narrows the least direct gap by 0.19 eV, and may move the onsets by as much."]}, "run_times": {"this_property": ["HSE06 single point with band energies (12 atoms, 24 k-points, bands at 8 k-points): 19 s on 16 vCPUs (AMD EPYC).", "r²SCAN+rVV10 single point with independent-particle optics (12 atoms, 48 k-points, 24-point k-mesh for the optics, 172 bands, k·p interpolation between the k-points): 1.9 min on 4 vCPUs (Intel Xeon).", "r²SCAN+rVV10 single point with independent-particle optics (12 atoms, 48 k-points, 1 k-point for the optics, 50 empty bands): 33 s on 4 vCPUs (AMD EPYC).", "Together these used 15 vCPU-minutes."]}}